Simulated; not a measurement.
{"formula": "Co2FeGeO6", "space_group": "R3", "property": "phonon spectrum", "method": {"name": "harmonic phonons by finite displacements in r²SCAN+U", "program": "The DFT code for the forces and phonopy 4.13 for the interpolation, with our own scripts for the force constants and sums", "known_error": "In our tests of r²SCAN on magnetic insulators, mostly with a U, the highest optical frequency at Γ, without any longitudinal shift, was typically 1% from the measured one and at worst 35% (17 crystals), and the entropy, which lacks the spins' part, up to 22% too low (4)."}, "notes": ["The force constants are from frozen waves at 4 distinct wavevectors, on a superlattice that is at least 9 Å across.", "The LO–TO splitting is from Born charges and ε∞ found by perturbation theory with PBEsol+U, on the crystal as relaxed in PBEsol+U, with a U of 3.32 eV on Co and 3.5 eV on Fe, so the longitudinal modes and the highest frequency are less sure than the rest.", "The optical frequencies at Γ are without the shift of the longitudinal modes.", "On a superlattice under 10 Å across the displacements may be off by 5% or more, since it has few of the long waves on which they rest.", "The sums over the modes are given whether or not the crystal survives to each temperature, and leave out anharmonicity, thermal expansion and the spins' part.", "An instability between the calculated wavevectors could be missed, as could a weak one to a uniform strain.", "The Debye temperature is that of a Debye spectrum with the same mean frequency, and can lie far from the usual one, which rests on the sound waves.", "The dispersion's lines are in the reciprocal axes of the conventional cell, and run from Γ up to the wave that doubles the primitive cell. A point with * is interpolated, which is least sure for the lowest branches, and can make a real mode imaginary. At ζ = 0 the longitudinal modes have their shift for that direction. On a superlattice under 10 Å across, a low mode with * can be off by half or more, as one was in our test of HfVGe.", "Wavevectors q are in the reciprocal axes of the conventional cell.", "The remaining notes are on the crystal's structure and ground state.", "In our tests on oxides, the gap in r²SCAN with a U missed measured ones by 0.5 eV on average, and was about as often too wide as too narrow.", "r²SCAN+U can choose the wrong magnetic order, or give one to a crystal that really has none."], "values": {"has_imaginary_modes": false, "highest_frequency_cm-1": 713, "optical_frequencies_at_gamma_cm-1": [178, 231, 231, 250, 250, 250, 287, 309, 309, 352, 352, 402, 402, 419, 451, 473, 473, 530, 530, 551, 563, 576, 576, 610, 664, 664, 712], "highest_longitudinal_frequency_at_gamma_cm-1": 713, "frequencies_at_zone_boundary_cm-1": {"q = (0, 0, 3/2)": [110, 110, 164, 169, 169, 225, 249, 279, 279, 285, 315, 315, 367, 367, 398, 398, 403, 449, 465, 465, 530, 530, 560, 593, 593, 620, 648, 648, 692, 708], "q = (1/2, 0, 1/2)": [134, 146, 153, 166, 187, 226, 243, 252, 264, 276, 304, 326, 346, 363, 376, 404, 412, 448, 464, 490, 531, 538, 559, 569, 582, 598, 653, 671, 698, 704], "q = (0, 1/2, 1)": [136, 156, 173, 177, 188, 203, 211, 236, 263, 279, 310, 325, 344, 385, 393, 402, 419, 438, 463, 488, 540, 548, 557, 572, 601, 605, 636, 661, 689, 696]}, "dispersion_cm-1": {"(ζ, 0, 0)": {"ζ = 0": [0, 0, 0, 178, 231, 234, 250, 250, 260, 287, 309, 316, 352, 369, 402, 412, 419, 451, 473, 474, 530, 551, 563, 568, 576, 610, 642, 664, 679, 712], "ζ = 3/4*": [114, 128, 164, 177, 197, 211, 231, 252, 265, 281, 314, 329, 361, 366, 389, 399, 413, 440, 471, 485, 530, 539, 556, 587, 592, 608, 639, 659, 691, 706], "ζ = 3/2": [136, 156, 173, 177, 188, 203, 211, 236, 263, 279, 310, 325, 344, 385, 393, 402, 419, 438, 463, 488, 540, 548, 557, 572, 601, 605, 636, 661, 689, 696]}, "(ζ, ζ, 0)": {"ζ = 0": [0, 0, 0, 178, 231, 234, 250, 250, 260, 287, 309, 316, 352, 369, 402, 412, 419, 451, 473, 474, 530, 551, 563, 568, 576, 610, 642, 664, 679, 712], "ζ = 1/3*": [141, 156, 169, 178, 189, 199, 223, 230, 255, 298, 311, 325, 355, 370, 380, 406, 415, 439, 461, 494, 526, 544, 563, 571, 587, 600, 654, 663, 694, 700], "ζ = 1/2": [136, 156, 173, 177, 188, 203, 211, 236, 263, 279, 310, 325, 344, 385, 393, 402, 419, 438, 463, 488, 540, 548, 557, 572, 601, 605, 636, 661, 689, 696]}, "(0, 0, ζ)": {"ζ = 0": [0, 0, 0, 181, 231, 231, 250, 250, 273, 309, 309, 329, 352, 352, 402, 402, 421, 451, 473, 473, 530, 530, 561, 576, 576, 610, 659, 664, 664, 713], "ζ = 3/4*": [69, 70, 133, 178, 194, 204, 262, 267, 273, 312, 312, 314, 358, 358, 401, 402, 412, 450, 467, 472, 529, 531, 560, 583, 584, 615, 657, 657, 673, 713], "ζ = 3/2": [110, 110, 164, 169, 169, 225, 249, 279, 279, 285, 315, 315, 367, 367, 398, 398, 403, 449, 465, 465, 530, 530, 560, 593, 593, 620, 648, 648, 692, 708]}}, "density_of_states": {"bin_width_cm-1": 40, "percent_of_modes": [0, 1, 2, 5, 9, 8, 7, 6, 6, 8, 8, 6, 3, 9, 8, 3, 6, 7]}, "mean_frequency_cm-1": 402, "mean_frequency_by_element_cm-1": {"Co": 280, "Fe": 246, "Ge": 276, "O": 490}, "debye_temperature_of_the_mean_frequency_K": 772, "widest_gap_cm-1": 27, "branch_groups": [{"branches": 17, "range_cm-1": [0, 423], "kinetic_energy_percent": {"O": 36, "Co": 31, "Fe": 17, "Ge": 16}}, {"branches": 1, "range_cm-1": [435, 451], "kinetic_energy_percent": {"O": 92}}, {"branches": 2, "range_cm-1": [458, 496], "kinetic_energy_percent": {"O": 93}}, {"branches": 6, "range_cm-1": [523, 620], "kinetic_energy_percent": {"O": 89}}, {"branches": 4, "range_cm-1": [632, 713], "kinetic_energy_percent": {"O": 93}}], "zero_point_energy_meV_per_atom": 74.8, "vibrational_free_energy_meV_per_atom": {"50 K": 75, "100 K": 74, "200 K": 68, "298 K": 56, "600 K": -17, "1000 K": -167}, "vibrational_entropy_J_per_K_mol_atoms": {"50 K": 0.4, "100 K": 2.6, "200 K": 9.0, "298 K": 15.3, "600 K": 29.9, "1000 K": 41.9}, "isochoric_heat_capacity_J_per_K_mol_atoms": {"50 K": 1.3, "100 K": 5.5, "200 K": 13.5, "298 K": 18.1, "600 K": 22.8, "1000 K": 24.1}, "isochoric_specific_heat_at_298_K_J_per_g_K": 0.528, "mean_on_site_force_constant_N_per_m": {"Co": 338, "Fe": 236, "Ge": 395, "O": 247}, "rms_displacement_along_one_axis_at_298_K_Å": {"Co": 0.058, "Fe": 0.061, "Ge": 0.054, "O": 0.066}, "rms_displacement_along_one_axis_at_0_K_Å": {"Co": 0.036, "Fe": 0.038, "Ge": 0.032, "O": 0.05}, "rms_displacement_by_axis_at_298_K_Å": {"Co": {"c": 0.063, "perpendicular to c": 0.056}, "Fe": {"c": 0.061, "perpendicular to c": 0.06}, "Ge": {"c": 0.057, "perpendicular to c": 0.052}, "O": {"c": 0.069, "perpendicular to c": 0.064}}}, "structure": {"cell": {"a": 4.945, "c": 13.596}, "sites": [["Co", "3a", 0, 0, 0], ["Co", "3a", 0, 0, 0.4787], ["Fe", "3a", 0, 0, 0.2016], ["Ge", "3a", 0, 0, 0.6863], ["O", "9b", 0.0085, 0.6972, 0.5975], ["O", "9b", 0.0465, 0.3499, 0.7534]], "relaxed_in": "r²SCAN+U (U = 2.3 eV on Co and 2.5 eV on Fe)", "starting_structure": "a calculated one from the Alexandria database"}, "ground_state": {"method": "r²SCAN+U", "program": "dft", "energy_above_hull_meV_per_atom": 41, "magnetic_order": "antiferromagnetic"}, "notes_on_the_results": {"notes": ["The zone's boundary is listed only where a wave doubles the cell. The softest mode there has 34% of its kinetic energy on Co, 32% on Ge and 26% on O, and moves the atoms mostly perpendicular to c.", "The forces are those of its calculated antiferromagnetic order at 0 K."]}, "run_times": {"this_property": ["r²SCAN+U single point, 93 runs (spin-polarised): from 39 s (20 atoms, 144 k-points) to 2.3 min (40 atoms, 72 k-points) on 16 vCPUs, summing to 2.2 h.", "PBEsol+U single point, 4 runs (20 atoms, spin-polarised): from 8 s (32 k-points, light settings) to 18 s (50 k-points) on 4 vCPUs (AMD EPYC), summing to 49 s.", "PBEsol+U single point (20 atoms, 242 k-points, spin-polarised): 14 s on 16 vCPUs (AMD EPYC).", "PBEsol+U search for the lowest filling of the orbitals, 2 runs (20 atoms, 16 k-points, spin-polarised, light settings): 6 to 50 s each on 4 vCPUs (AMD EPYC).", "PBEsol+U relaxation (20 atoms, 50 k-points, spin-polarised, 6 steps): 12 s on 16 vCPUs (AMD EPYC).", "PBEsol+U single point with band energies, 2 runs (20 atoms, 242 k-points, spin-polarised): 15 s (bands at 17 k-points) and 25 s (bands at 69 k-points) on 16 vCPUs (AMD EPYC).", "PBEsol+U DFPT permittivity and Born charges with their ground state (20 atoms, 98 k-points, further k-points of its own for the field's response, spin-polarised): 41 s on 16 vCPUs (AMD EPYC).", "phonopy, phonon spectrum and thermal properties from given force constants (10 atoms): 6 s on 4 vCPUs (AMD EPYC).", "phonopy, phonon density of states from given force constants (10 atoms): 3 s on 4 vCPUs (AMD EPYC).", "phonopy, phonon dispersion from given force constants (10 atoms): 1 s on 4 vCPUs (AMD EPYC).", "Together these used 36 vCPU-hours."]}}